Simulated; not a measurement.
{"formula": "Na2ScNpS4", "space_group": "P2/m", "property": "electric field gradients and quadrupole couplings", "method": {"name": "r²SCAN", "program": "dft", "known_error": "In our tests on 74 crystals, none a known magnet or with a U, 83 quadrupole couplings lay typically 10% from the measured ones, but small ones can be far off, and in four salts with nearly degenerate d orbitals Fe's Mössbauer splittings were mostly 1.6 to 3 times too large."}, "notes": ["The gradients are for atoms at rest. Vzz is the tensor's principal value of largest size. A coupling is the size of eQVzz/h, for the isotope's tabulated quadrupole moment Q (Stone, IAEA, INDC(NDS)-0833, 2021). A site's number counts its element's sites in the structure's order.", "Spin–orbit coupling is left out, which can move the gradients at and beside Np. In our tests it moved some heavy elements' by next to nothing, and Bi's in Bi₂Se₃ by over half.", "The gradients are those of the magnetic state, whose order, uneven filling of the orbitals or slight distortion can give a site a gradient or an asymmetry that the structure's symmetry forbids. Where it makes a site's atoms differ, the largest is given. An NQR line leaves out the hyperfine field of that order, which would split it.", "The remaining notes are on the crystal's structure and ground state.", "A partly filled 5f shell has several states in r²SCAN, and a calculation can end in one that is up to 0.1 eV per atom above the lowest, with another gap and another ranking of the magnetic orders.", "The ground state's moments on neptunium are the spins alone, without the orbital moments that spin–orbit coupling brings. The real moments on neptunium, and their order, may be quite different, or they may vanish.", "r²SCAN puts the filled 5f levels of neptunium too high and the empty ones too low, so the real gap may be much wider than r²SCAN's.", "With spin–orbit coupling a gap in r²SCAN is usually too narrow, so it needn't be nearer the real one than the gap without.", "r²SCAN can choose the wrong magnetic order, or give one to a crystal that really has none."], "caution": "The crystal's structure or ground state is in some doubt; see the notes after the results.", "structure": {"cell": {"a": 6.813, "b": 3.928, "c": 6.988, "beta": 108.93}, "sites": [["Na", "1a", 0, 0, 0], ["Na", "1e", 0.5, 0.5, 0], ["Sc", "1f", 0, 0.5, 0.5], ["Np", "1g", 0.5, 0, 0.5], ["S", "2m", 0.2254, 0, 0.7212], ["S", "2n", 0.2392, 0.5, 0.2711]], "relaxed_in": "r²SCAN", "starting_structure": "a calculated one from the Alexandria database"}, "values": {"sites": {"Na1": {"Vzz_1e21_V_per_m2": -0.28, "asymmetry": 0.48, "Vzz_axis": "at 42° to its shortest bond (to S)", "isotope": "23Na", "quadrupole_coupling_size_MHz": 0.696, "highest_NQR_line_MHz": 0.361}, "Na2": {"Vzz_1e21_V_per_m2": -0.177, "asymmetry": 0.02, "Vzz_axis": "at 42° to its shortest bond (to S)", "isotope": "23Na", "quadrupole_coupling_size_MHz": 0.444, "highest_NQR_line_MHz": 0.222}, "Sc": {"Vzz_1e21_V_per_m2": 0.87, "asymmetry": 0.74, "isotope": "45Sc", "quadrupole_coupling_size_MHz": 4.62, "highest_NQR_line_MHz": 0.932}, "Np": {"Vzz_1e21_V_per_m2": null}, "S1": {"Vzz_1e21_V_per_m2": -2.97, "asymmetry": 0.47, "isotope": "33S", "quadrupole_coupling_size_MHz": 4.99, "highest_NQR_line_MHz": 2.58}, "S2": {"Vzz_1e21_V_per_m2": 2.45, "asymmetry": 0.58, "isotope": "33S", "quadrupole_coupling_size_MHz": 4.11, "highest_NQR_line_MHz": 2.17}}}, "ground_state": {"method": "r²SCAN", "program": "dft", "energy_above_hull_meV_per_atom": 25, "magnetic_order": "ferromagnetic", "kind_of_order_is_decided_in_this_method": false}, "notes_on_the_results": {"notes": ["In 10²¹ V/m², Vzz comes out as +12.9 (asymmetry 0.40) at Np. That isn't given as a value, since the f shell may be partly filled, and this calculation can't be relied on for which of its orbitals are filled.", "The remaining notes are on the crystal's structure and ground state.", "The magnetic order is undecided, since the states that were compared may fill their orbitals differently."]}, "run_times": {"this_property": ["r²SCAN single point with electric field gradients (8 atoms, 240 k-points, spin-polarised): 29 s on 16 vCPUs (Intel Xeon)."]}}